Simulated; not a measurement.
{"pair": "Ca–Ba", "atomic_numbers": [20, 56], "series": ["Short-range repulsion between Ca and another atom", "Short-range repulsion between Ba and another atom"], "about": "The energy of two neutral atoms as they're pushed together, over that of the separate atoms in the same method. It sets how an ion scatters and slows in plasma etching, sputtering and implantation. Each value is that of the lowest electronic state found with the nuclei at rest. A real collision can be too fast to stay in that state, and can eject electrons, and in a solid the neighbours change the last few eV.", "method": "All-electron calculations in PySCF, spin-unrestricted, with scalar relativity (spin-free X2C), Gaussian nuclei, density fitting and no spin–orbit coupling. The basis is Dyall's uncontracted all-electron triple-zeta one, to which we added even-tempered diffuse functions, and d and f functions in its gaps. It has no counterpoise correction. Of the functionals, r²SCAN is the main one, and only ωB97M-V has a term for dispersion.", "search": "At each distance r²SCAN searched the spins and the numbers of filled σ, π, δ and φ orbitals, in the like double-zeta basis, with real orbitals and the symmetry C2v. It moved one electron at a time, tried the neighbouring distances' configurations and orbitals, and tried opposite spins on the two atoms. The other methods ranked up to twelve of its configurations within 2 eV of its lowest, in that basis. Its own lowest few and each of theirs were then run in the triple-zeta basis, where each method gives its lowest. They all start from r²SCAN's orbitals, so they can miss a state that it puts higher or lacks, as where Hartree–Fock would part the two spins further, or slide into another of the same symmetry. No solution's stability was tested, so one may be a saddle point, and too high. For each free atom, up to eight within 2 eV were run in every method. A d-block atom was also run from every high-spin filling of its s and d orbitals, and of their hybrids. Under about 100 eV, Hartree–Fock then made a like search of its own for the pair, and gives the lower of its two results. MP2 and CCSD(T) weren't run on that search's states.", "correlated_methods": "CCSD(T) is unrestricted MP2 in the triple-zeta basis, plus the difference between CCSD(T) and MP2 in the double-zeta one, without its highest empty orbitals. For the pair it's the lowest over the configurations that are lowest in r²SCAN, ωB97M-V or MP2. A run with an amplitude over 0.6 has broken down, and isn't counted, for the pair or for an atom. CCSD(T) also needs the same Hartree–Fock determinant in both bases. So under 100 eV it isn't given where a jump in the difference between their MP2 correlation energies suggests otherwise, as at about 0.2% of points. MP2 and CCSD(T) correlate the outer 30 of the 76 electrons, and are given only at distances where a gap still lies between those and the rest. In MP2 tests of four heavy pairs that freeze shallow shells, that raised the repulsion by up to 4% at 20 to 110 eV, and by up to 16% at a few eV.", "formulas": "ZBL, Kr–C and Molière aren't calculations of this pair. They're the general screened Coulomb formulas that simulators of sputtering and implantation use, with the last two on Firsov's screening length, as in SDTrimSP's manual (Mutzke et al., report IPP 2019-02).", "numerical_checks": "A sample of 89 pairs was searched again, about twice as widely. Atoms with open d shells are the hardest to search, and there is one such atom in 39 of those pairs, and two in 14. Of the sample's 1845 distances, the second search was over 0.05 eV lower at 5 (at worst by 0.08 eV, for Mg–La at 2.2 Å, or 4% of its energy of 2.11 eV), and the first at 4 (at worst by 0.12 eV, for Br–Zr at 2 Å, or 7.1% of its energy of -1.67 eV). At 24 test geometries of 12 pairs, a much finer grid, exact integrals on the same density, and dropping fewer nearly dependent functions each moved r²SCAN's repulsion by at most 0.004 eV, and at most 0.7%.", "lab_check": "This sort of pair hasn't been checked against measurements, which we have only for pairs of noble gases. Pairs of noble gases missed our check against 26 curves of 14 pairs, which were fitted to the scattering of fast beams between 1954 and 1974, and mostly come from one review (Leonas, Sov. Phys. Usp. 15, 266 (1973)). At the middles of those curves, from 0.4 to 78 eV, r²SCAN's closest approach is off by a mean 5.4% (the mark was 5%, the signed mean is +3.7% and the worst 13%), CCSD(T)'s by 5.4% and the ZBL formula's by 9.7%. In its changes between pairs, of a mean 0.61 Å, r²SCAN is off by 21% (the mark was a third), with the right sign in 219 of the 222 over 0.1 Å.", "doubts": ["Some of these results are doubtful; see the notes after them."], "free_atoms_in_r²SCAN": {"Ca": {"spin": 0, "highest_filled_level_eV": -3.83}, "Ba": {"spin": 0, "highest_filled_level_eV": -3.21}}, "energies_eV": [{"distance_Å": 0.25, "r²SCAN": 11262.5, "LDA": 11236.6, "PBE0": 11259.4, "ωB97M-V": 11265.5, "Hartree–Fock": 11287.1, "ZBL": 11366.1, "Kr–C": 10946.1, "Molière": 11024.0}, {"distance_Å": 0.3, "r²SCAN": 7251.4, "LDA": 7231.6, "PBE0": 7249.0, "ωB97M-V": 7253.9, "Hartree–Fock": 7268.8, "ZBL": 7342.2, "Kr–C": 7097.5, "Molière": 7423.5}, {"distance_Å": 0.35, "r²SCAN": 4896.7, "LDA": 4880.4, "PBE0": 4895.6, "ωB97M-V": 4900.0, "Hartree–Fock": 4913.7, "ZBL": 4952.6, "Kr–C": 4794.1, "Molière": 5229.9}, {"distance_Å": 0.4, "r²SCAN": 3452.4, "LDA": 3437.8, "PBE0": 3451.7, "ωB97M-V": 3455.5, "Hartree–Fock": 3469.4, "MP2": 3463.6, "CCSD(T)": 3464.5, "ZBL": 3455.5, "Kr–C": 3341.5, "Molière": 3802.6}, {"distance_Å": 0.45, "r²SCAN": 2520.0, "LDA": 2507.1, "PBE0": 2519.9, "ωB97M-V": 2523.2, "Hartree–Fock": 2537.4, "MP2": 2531.4, "CCSD(T)": 2532.3, "ZBL": 2477.3, "Kr–C": 2388.5, "Molière": 2828.0}, {"distance_Å": 0.5, "r²SCAN": 1874.3, "LDA": 1862.6, "PBE0": 1874.1, "ωB97M-V": 1877.0, "Hartree–Fock": 1890.4, "MP2": 1884.2, "CCSD(T)": 1884.8, "ZBL": 1815.9, "Kr–C": 1743.4, "Molière": 2138.6}, {"distance_Å": 0.6, "r²SCAN": 1053.0, "LDA": 1044.4, "PBE0": 1053.4, "ωB97M-V": 1056.1, "Hartree–Fock": 1067.4, "MP2": 1061.5, "CCSD(T)": 1062.6, "ZBL": 1027.7, "Kr–C": 977.0, "Molière": 1266.8}, {"distance_Å": 0.7, "r²SCAN": 631.0, "LDA": 624.6, "PBE0": 632.1, "ωB97M-V": 634.4, "Hartree–Fock": 645.5, "MP2": 638.4, "CCSD(T)": 639.7, "ZBL": 612.9, "Kr–C": 576.9, "Molière": 775.0}, {"distance_Å": 0.8, "r²SCAN": 405.9, "LDA": 400.5, "PBE0": 407.2, "ωB97M-V": 409.2, "Hartree–Fock": 420.6, "MP2": 412.3, "CCSD(T)": 414.0, "ZBL": 379.9, "Kr–C": 354.2, "Molière": 484.8}, {"distance_Å": 0.9, "r²SCAN": 274.0, "LDA": 269.4, "PBE0": 275.4, "ωB97M-V": 277.2, "Hartree–Fock": 288.0, "MP2": 279.4, "CCSD(T)": 281.2, "ZBL": 242.8, "Kr–C": 223.9, "Molière": 308.2}, {"distance_Å": 1.0, "r²SCAN": 188.8, "LDA": 184.8, "PBE0": 190.0, "ωB97M-V": 191.5, "Hartree–Fock": 200.5, "MP2": 193.5, "CCSD(T)": 194.8, "ZBL": 159.0, "Kr–C": 144.7, "Molière": 198.4}, {"distance_Å": 1.1, "r²SCAN": 128.8, "LDA": 125.7, "PBE0": 129.9, "ωB97M-V": 131.3, "Hartree–Fock": 139.0, "MP2": 132.9, "CCSD(T)": 133.8, "ZBL": 106.4, "Kr–C": 95.07, "Molière": 129.1}, {"distance_Å": 1.2, "r²SCAN": 88.83, "LDA": 86.33, "PBE0": 89.84, "ωB97M-V": 91.15, "Hartree–Fock": 97.5, "MP2": 92.51, "CCSD(T)": 93.24, "ZBL": 72.54, "Kr–C": 63.28, "Molière": 84.65}, {"distance_Å": 1.3, "r²SCAN": 63.22, "LDA": 61.19, "PBE0": 64.17, "ωB97M-V": 65.52, "Hartree–Fock": 70.96, "MP2": 66.5, "CCSD(T)": 67.2, "ZBL": 50.3, "Kr–C": 42.55, "Molière": 55.91}, {"distance_Å": 1.4, "r²SCAN": 45.35, "LDA": 43.68, "PBE0": 46.3, "ωB97M-V": 47.52, "Hartree–Fock": 52.24, "MP2": 48.07, "CCSD(T)": 48.72, "ZBL": 35.43, "Kr–C": 28.84, "Molière": 37.14}, {"distance_Å": 1.5, "r²SCAN": 32.66, "LDA": 31.08, "PBE0": 33.44, "ωB97M-V": 34.48, "Hartree–Fock": 39.07, "MP2": 35.02, "CCSD(T)": 35.64, "ZBL": 25.32, "Kr–C": 19.68, "Molière": 24.8}, {"distance_Å": 1.6, "r²SCAN": 23.64, "LDA": 22.19, "PBE0": 24.27, "ωB97M-V": 25.28, "Hartree–Fock": 29.34, "MP2": 25.74, "CCSD(T)": 26.31, "ZBL": 18.33, "Kr–C": 13.5, "Molière": 16.64}, {"distance_Å": 1.8, "r²SCAN": 12.26, "LDA": 11.26, "PBE0": 12.81, "ωB97M-V": 13.72, "Hartree–Fock": 16.75, "MP2": 14.18, "CCSD(T)": 14.48, "ZBL": 9.949, "Kr–C": 6.439, "Molière": 7.571}, {"distance_Å": 2.0, "r²SCAN": 6.222, "LDA": 5.652, "PBE0": 6.785, "ωB97M-V": 7.546, "Hartree–Fock": 9.719, "MP2": 8.217, "CCSD(T)": 8.206, "ZBL": 5.617, "Kr–C": 3.113, "Molière": 3.488}, {"distance_Å": 2.2, "r²SCAN": 3.099, "LDA": 2.848, "PBE0": 3.683, "ωB97M-V": 4.352, "Hartree–Fock": 5.798, "MP2": 5.177, "CCSD(T)": 4.949, "ZBL": 3.272, "Kr–C": 1.521, "Molière": 1.623}, {"distance_Å": 2.4, "r²SCAN": 1.509, "LDA": 1.498, "PBE0": 2.117, "ωB97M-V": 2.763, "Hartree–Fock": 3.638, "MP2": 3.539, "CCSD(T)": 3.243, "ZBL": 1.954, "Kr–C": 0.749, "Molière": 0.762}, {"distance_Å": 2.6, "r²SCAN": 0.657, "LDA": 0.825, "PBE0": 1.28, "ωB97M-V": 1.962, "Hartree–Fock": 2.41, "MP2": 2.633, "CCSD(T)": 2.312, "ZBL": 1.189, "Kr–C": 0.372, "Molière": 0.36}, {"distance_Å": 2.8, "r²SCAN": 0.173, "LDA": 0.459, "PBE0": 0.794, "ωB97M-V": 1.534, "Hartree–Fock": 1.667, "MP2": 2.11, "CCSD(T)": 1.767, "ZBL": 0.734, "Kr–C": 0.186, "Molière": 0.171}, {"distance_Å": 3.0, "r²SCAN": -0.087, "LDA": 0.279, "PBE0": 0.522, "ωB97M-V": 1.315, "Hartree–Fock": 1.204, "MP2": 1.668, "CCSD(T)": 1.453, "ZBL": 0.458, "Kr–C": 0.093, "Molière": 0.082}, {"distance_Å": 3.25, "r²SCAN": -0.192, "LDA": 0.15, "PBE0": 0.359, "ωB97M-V": 0.982, "Hartree–Fock": 0.671, "MP2": 1.022, "CCSD(T)": 1.056, "ZBL": 0.257, "Kr–C": 0.04, "Molière": 0.033}], "closest_approach": {"about": "The turning point of a head-on collision with that energy in the centre-of-mass frame, by interpolating each method's energies.", "values": [{"energy_eV": 1, "distance_Å": {"r²SCAN": 2.505, "LDA": 2.535, "PBE0": 2.701, "ωB97M-V": 3.236, "Hartree–Fock": 3.089, "ZBL": 2.671, "Kr–C": 2.318, "Molière": 2.328}, "formulas'_errors_in_%_of_r²SCAN's_distance": {"ZBL": 6.6, "Kr–C": -7.5, "Molière": -7.1}, "of_the_methods_but_Hartree–Fock": {"spread_in_%_of_r²SCAN's_distance": 29.2, "against_ZBL": "they disagree on the sign"}}, {"energy_eV": 3, "distance_Å": {"r²SCAN": 2.209, "LDA": 2.184, "PBE0": 2.272, "ωB97M-V": 2.36, "Hartree–Fock": 2.491, "MP2": 2.505, "CCSD(T)": 2.442, "ZBL": 2.233, "Kr–C": 2.01, "Molière": 2.039}, "formulas'_errors_in_%_of_r²SCAN's_distance": {"ZBL": 1.1, "Kr–C": -9.0, "Molière": -7.7}, "of_the_methods_but_Hartree–Fock": {"spread_in_%_of_r²SCAN's_distance": 14.5, "against_ZBL": "they disagree on the sign"}}, {"energy_eV": 10, "distance_Å": {"r²SCAN": 1.861, "LDA": 1.835, "PBE0": 1.877, "ωB97M-V": 1.904, "Hartree–Fock": 1.989, "MP2": 1.925, "CCSD(T)": 1.928, "ZBL": 1.798, "Kr–C": 1.681, "Molière": 1.729}, "formulas'_errors_in_%_of_r²SCAN's_distance": {"ZBL": -3.4, "Kr–C": -9.7, "Molière": -7.1}, "of_the_methods_but_Hartree–Fock": {"spread_in_%_of_r²SCAN's_distance": 5.0, "against_ZBL": "all stop the atoms farther apart"}}, {"energy_eV": 30, "distance_Å": {"r²SCAN": 1.526, "LDA": 1.51, "PBE0": 1.534, "ωB97M-V": 1.545, "Hartree–Fock": 1.592, "MP2": 1.55, "CCSD(T)": 1.557, "ZBL": 1.449, "Kr–C": 1.39, "Molière": 1.453}, "formulas'_errors_in_%_of_r²SCAN's_distance": {"ZBL": -5.1, "Kr–C": -8.9, "Molière": -4.8}, "of_the_methods_but_Hartree–Fock": {"spread_in_%_of_r²SCAN's_distance": 3.0, "against_ZBL": "all stop the atoms farther apart"}}, {"energy_eV": 100, "distance_Å": {"r²SCAN": 1.167, "LDA": 1.16, "PBE0": 1.17, "ωB97M-V": 1.174, "Hartree–Fock": 1.192, "MP2": 1.178, "CCSD(T)": 1.18, "ZBL": 1.116, "Kr–C": 1.088, "Molière": 1.16}, "formulas'_errors_in_%_of_r²SCAN's_distance": {"ZBL": -4.4, "Kr–C": -6.8, "Molière": -0.6}, "of_the_methods_but_Hartree–Fock": {"spread_in_%_of_r²SCAN's_distance": 1.7, "against_ZBL": "all stop the atoms farther apart"}}, {"energy_eV": 300, "distance_Å": {"r²SCAN": 0.876, "LDA": 0.872, "PBE0": 0.878, "ωB97M-V": 0.879, "Hartree–Fock": 0.889, "MP2": 0.881, "CCSD(T)": 0.883, "ZBL": 0.852, "Kr–C": 0.836, "Molière": 0.906}, "formulas'_errors_in_%_of_r²SCAN's_distance": {"ZBL": -2.8, "Kr–C": -4.7, "Molière": 3.4}, "of_the_methods_but_Hartree–Fock": {"spread_in_%_of_r²SCAN's_distance": 1.2, "against_ZBL": "all stop the atoms farther apart"}}, {"energy_eV": 1000, "distance_Å": {"r²SCAN": 0.61, "LDA": 0.608, "PBE0": 0.61, "ωB97M-V": 0.61, "Hartree–Fock": 0.612, "MP2": 0.611, "CCSD(T)": 0.611, "ZBL": 0.605, "Kr–C": 0.596, "Molière": 0.647}, "formulas'_errors_in_%_of_r²SCAN's_distance": {"ZBL": -0.7, "Kr–C": -2.3, "Molière": 6.2}, "of_the_methods_but_Hartree–Fock": {"spread_in_%_of_r²SCAN's_distance": 0.5, "against_ZBL": "all stop the atoms farther apart"}}, {"energy_eV": 3000, "distance_Å": {"r²SCAN": 0.4218, "LDA": 0.4211, "PBE0": 0.4218, "ωB97M-V": 0.422, "Hartree–Fock": 0.4227, "MP2": 0.4225, "CCSD(T)": 0.4226, "ZBL": 0.4208, "Kr–C": 0.4157, "Molière": 0.4398}, "formulas'_errors_in_%_of_r²SCAN's_distance": {"ZBL": -0.2, "Kr–C": -1.4, "Molière": 4.3}, "of_the_methods_but_Hartree–Fock": {"spread_in_%_of_r²SCAN's_distance": 0.4, "against_ZBL": "all stop the atoms farther apart"}}]}, "momentum_transfer_cross_section": {"about": "The classical scattering integral of 1 − cos θ over the impact area, at that energy in the centre-of-mass frame, by our own quadrature. A calculated curve counts only where it's positive, so the pair's attraction is left out. The nuclear stopping is the energy that the moving atom loses to one at rest, integrated over the impact area, and so is that area times half its loss in a head-on collision. It's for the elements' mean masses, and leaves out electronic stopping.", "values": [{"energy_eV": 100, "area_Å²": {"r²SCAN": 5.09, "LDA": 5.01, "PBE0": 5.11, "ZBL": 4.58, "Kr–C": 4.33, "Molière": 4.85}, "formulas'_errors_in_%_of_r²SCAN's_area": {"ZBL": -10.0, "Kr–C": -14.9, "Molière": -4.6}, "nuclear_stopping": {"Ca on Ba": {"energy_in_the_laboratory_eV": 129, "eV_Å²": {"r²SCAN": 230.0, "ZBL": 207.0}}, "Ba on Ca": {"energy_in_the_laboratory_eV": 443, "eV_Å²": {"r²SCAN": 788.0, "ZBL": 709.0}}}}, {"energy_eV": 300, "area_Å²": {"r²SCAN": 2.98, "LDA": 2.95, "PBE0": 2.99, "ZBL": 2.74, "Kr–C": 2.64, "Molière": 3.06}, "formulas'_errors_in_%_of_r²SCAN's_area": {"ZBL": -7.9, "Kr–C": -11.5, "Molière": 2.8}, "nuclear_stopping": {"Ca on Ba": {"energy_in_the_laboratory_eV": 388, "eV_Å²": {"r²SCAN": 404.0, "ZBL": 372.0}}, "Ba on Ca": {"energy_in_the_laboratory_eV": 1328, "eV_Å²": {"r²SCAN": 1380.0, "ZBL": 1270.0}}}}, {"energy_eV": 1000, "area_Å²": {"r²SCAN": 1.48, "LDA": 1.47, "PBE0": 1.48, "ZBL": 1.44, "Kr–C": 1.39, "Molière": 1.66}, "formulas'_errors_in_%_of_r²SCAN's_area": {"ZBL": -2.4, "Kr–C": -5.5, "Molière": 12.1}, "nuclear_stopping": {"Ca on Ba": {"energy_in_the_laboratory_eV": 1292, "eV_Å²": {"r²SCAN": 667.0, "ZBL": 651.0}}, "Ba on Ca": {"energy_in_the_laboratory_eV": 4426, "eV_Å²": {"r²SCAN": 2290.0, "ZBL": 2230.0}}}}, {"energy_eV": 3000, "area_Å²": {"r²SCAN": 0.74, "LDA": 0.737, "PBE0": 0.739, "ZBL": 0.729, "Kr–C": 0.71, "Molière": 0.821}, "formulas'_errors_in_%_of_r²SCAN's_area": {"ZBL": -1.4, "Kr–C": -4.0, "Molière": 11.0}, "nuclear_stopping": {"Ca on Ba": {"energy_in_the_laboratory_eV": 3876, "eV_Å²": {"r²SCAN": 1000.0, "ZBL": 988.0}}, "Ba on Ca": {"energy_in_the_laboratory_eV": 13279, "eV_Å²": {"r²SCAN": 3440.0, "ZBL": 3390.0}}}}]}, "electronic_states": {"about": "In r²SCAN. The screening is the energy as a share of the bare nuclei's repulsion. The spin is the excess of electrons with one spin over those with the other, or 2S. Where S² is well over S(S + 1), the determinant mixes several spin states, and its spin needn't be the true ground state's. Other methods' spins are given where their lowest configuration's differs. A dipole is positive if the second atom's end is. The next configuration's energy is over the lowest's, and is given only where one that was run lies within 1 eV. It has to differ in its numbers of σ, π, δ or φ electrons, or of doubly filled orbitals.", "values": [{"distance_Å": 0.25, "screening": 0.175, "electrons": "29 σ, 31 π, 12 δ, 4 φ", "spin": 2, "S²": 2.02, "highest_filled_level_eV": -4.41, "dipole_D": -0.08, "next_configuration_eV": 0.82, "starts_tried": 21}, {"distance_Å": 0.3, "screening": 0.135, "electrons": "30 σ, 31 π, 12 δ, 3 φ", "spin": 0, "S²": 1.32, "highest_filled_level_eV": -4.74, "dipole_D": 2.13, "spin_in_other_methods": {"LDA": 2, "Hartree–Fock": 2}, "next_configuration_eV": 0.23, "starts_tried": 20}, {"distance_Å": 0.35, "screening": 0.106, "electrons": "30 σ, 32 π, 12 δ, 2 φ", "spin": 2, "S²": 3.01, "highest_filled_level_eV": -4.83, "dipole_D": -0.55, "spin_in_other_methods": {"LDA": 4, "PBE0": 4, "ωB97M-V": 4, "Hartree–Fock": 4}, "starts_tried": 32}, {"distance_Å": 0.4, "screening": 0.0856, "electrons": "31 σ, 32 π, 12 δ, 1 φ", "spin": 2, "S²": 2.01, "highest_filled_level_eV": -4.72, "dipole_D": -1.72, "spin_in_other_methods": {"ωB97M-V": 0, "Hartree–Fock": 0}, "starts_tried": 17}, {"distance_Å": 0.45, "screening": 0.0703, "electrons": "31 σ, 32 π, 12 δ, 1 φ", "spin": 0, "S²": 1.01, "highest_filled_level_eV": -4.23, "dipole_D": -1.55, "starts_tried": 24}, {"distance_Å": 0.5, "screening": 0.0581, "electrons": "32 σ, 32 π, 12 δ", "spin": 0, "S²": 0.7, "highest_filled_level_eV": -3.97, "dipole_D": -0.08, "spin_in_other_methods": {"LDA": 2}, "next_configuration_eV": 0.14, "starts_tried": 17}, {"distance_Å": 0.6, "screening": 0.0392, "electrons": "30 σ, 34 π, 12 δ", "spin": 2, "S²": 2.01, "highest_filled_level_eV": -0.6, "dipole_D": -4.31, "next_configuration_eV": 0.38, "starts_tried": 19}, {"distance_Å": 0.7, "screening": 0.0274, "electrons": "30 σ, 34 π, 12 δ", "spin": 2, "S²": 2.01, "highest_filled_level_eV": -3.63, "dipole_D": -2.17, "starts_tried": 11}, {"distance_Å": 0.8, "screening": 0.0201, "electrons": "30 σ, 34 π, 12 δ", "spin": 2, "S²": 2.0, "highest_filled_level_eV": -3.76, "dipole_D": -0.36, "starts_tried": 16}, {"distance_Å": 0.9, "screening": 0.0153, "electrons": "30 σ, 34 π, 12 δ", "spin": 2, "S²": 2.0, "highest_filled_level_eV": -3.7, "dipole_D": 1.04, "starts_tried": 22}, {"distance_Å": 1.0, "screening": 0.0117, "electrons": "31 σ, 34 π, 11 δ", "spin": 4, "S²": 6.01, "highest_filled_level_eV": -3.39, "dipole_D": 2.69, "spin_in_other_methods": {"LDA": 2, "PBE0": 2, "ωB97M-V": 2, "MP2": 2, "CCSD(T)": 2}, "next_configuration_eV": 0.0, "starts_tried": 22}, {"distance_Å": 1.1, "screening": 0.00879, "electrons": "32 σ, 34 π, 10 δ", "spin": 4, "S²": 6.02, "highest_filled_level_eV": -3.24, "dipole_D": 2.55, "next_configuration_eV": 0.31, "starts_tried": 21}, {"distance_Å": 1.2, "screening": 0.00661, "electrons": "32 σ, 34 π, 10 δ", "spin": 4, "S²": 6.05, "highest_filled_level_eV": -3.6, "dipole_D": 1.69, "next_configuration_eV": 0.99, "starts_tried": 22}, {"distance_Å": 1.3, "screening": 0.0051, "electrons": "33 σ, 33 π, 10 δ", "spin": 4, "S²": 6.01, "highest_filled_level_eV": -3.1, "dipole_D": 0.04, "next_configuration_eV": 0.18, "starts_tried": 24}, {"distance_Å": 1.4, "screening": 0.00394, "electrons": "33 σ, 34 π, 9 δ", "spin": 4, "S²": 6.01, "highest_filled_level_eV": -3.02, "dipole_D": 0.53, "spin_in_other_methods": {"LDA": 2, "ωB97M-V": 2, "MP2": 2, "CCSD(T)": 2}, "next_configuration_eV": 0.02, "starts_tried": 26}, {"distance_Å": 1.5, "screening": 0.00304, "electrons": "34 σ, 33 π, 9 δ", "spin": 2, "S²": 2.22, "highest_filled_level_eV": -2.69, "dipole_D": 0.44, "next_configuration_eV": 0.28, "starts_tried": 21}, {"distance_Å": 1.6, "screening": 0.00235, "electrons": "34 σ, 33 π, 9 δ", "spin": 2, "S²": 2.07, "highest_filled_level_eV": -2.48, "dipole_D": 0.42, "next_configuration_eV": 0.04, "starts_tried": 18}, {"distance_Å": 1.8, "screening": 0.00137, "electrons": "34 σ, 34 π, 8 δ", "spin": 2, "S²": 2.01, "highest_filled_level_eV": -2.48, "dipole_D": -0.43, "next_configuration_eV": 0.29, "starts_tried": 18}, {"distance_Å": 2.0, "screening": 0.000772, "electrons": "34 σ, 34 π, 8 δ", "spin": 2, "S²": 2.02, "highest_filled_level_eV": -2.55, "dipole_D": 0.41, "next_configuration_eV": 0.62, "starts_tried": 18}, {"distance_Å": 2.2, "screening": 0.000423, "electrons": "34 σ, 34 π, 8 δ", "spin": 2, "S²": 2.07, "highest_filled_level_eV": -2.84, "dipole_D": 1.98, "next_configuration_eV": 0.78, "starts_tried": 18}, {"distance_Å": 2.4, "screening": 0.000225, "electrons": "34 σ, 34 π, 8 δ", "spin": 2, "S²": 2.18, "highest_filled_level_eV": -2.87, "dipole_D": 3.45, "next_configuration_eV": 0.58, "starts_tried": 16}, {"distance_Å": 2.6, "screening": 0.000106, "electrons": "34 σ, 34 π, 8 δ", "spin": 2, "S²": 2.28, "highest_filled_level_eV": -2.9, "dipole_D": 4.32, "next_configuration_eV": 0.5, "starts_tried": 15}, {"distance_Å": 2.8, "screening": 3e-05, "electrons": "34 σ, 34 π, 8 δ", "spin": 2, "S²": 2.34, "highest_filled_level_eV": -2.87, "dipole_D": 4.85, "next_configuration_eV": 0.48, "starts_tried": 19}, {"distance_Å": 3.0, "screening": -1.61e-05, "electrons": "34 σ, 34 π, 8 δ", "spin": 2, "S²": 2.37, "highest_filled_level_eV": -2.66, "dipole_D": 5.29, "spin_in_other_methods": {"MP2": 0}, "next_configuration_eV": 0.45, "starts_tried": 17}, {"distance_Å": 3.25, "screening": -3.87e-05, "electrons": "34 σ, 34 π, 8 δ", "spin": 2, "S²": 2.4, "highest_filled_level_eV": -2.43, "dipole_D": 5.71, "spin_in_other_methods": {"PBE0": 0, "Hartree–Fock": 0, "MP2": 0}, "next_configuration_eV": 0.17, "starts_tried": 20}]}, "convergence_with_the_basis": [{"distance_Å": 0.4, "r²SCAN_eV": {"double_zeta": 3503.6, "triple_zeta": 3452.4, "quadruple_zeta": 3441.1}, "triple_over_quadruple_in_%": 0.3}, {"distance_Å": 0.9, "r²SCAN_eV": {"double_zeta": 286.4, "triple_zeta": 274.0, "quadruple_zeta": 272.6}, "triple_over_quadruple_in_%": 0.5}, {"distance_Å": 1.5, "r²SCAN_eV": {"double_zeta": 33.78, "triple_zeta": 32.66, "quadruple_zeta": 32.4}, "triple_over_quadruple_in_%": 0.8}, {"distance_Å": 2.2, "r²SCAN_eV": {"double_zeta": 3.472, "triple_zeta": 3.099, "quadruple_zeta": 3.055}, "triple_over_quadruple_in_%": 1.5}], "against_VASP": {"about": "How close VASP's PAW files can come. These are other runs than those above: r²SCAN without spin and with Fermi smearing of 0.3 eV, for the pair and its atoms, so that both codes treat spin and occupations alike. The values are free energies. VASP had its PBE-made files, a cubic box of 11 Å and the stated cutoff. Its error is against PySCF with all electrons, and includes those of its frozen cores, its overlapping spheres, its cutoff and its box, and that of PySCF's basis. The box's reached 3.5% in tests with Cs, at 3 eV. VASP's error is given as a percentage only where the all-electron repulsion is over 3 eV. A null is a run that didn't converge or finish, as VASP's may not where its spheres overlap far.", "values": [{"distance_Å": 0.9, "all_electrons_eV": 274.5, "VASP_eV": {"Ca_pv and Ba_sv at 400 eV": 266.8, "Ca_sv and Ba_sv at 400 eV": 160.6, "Ca_sv_GW and Ba_sv_GW at 900 eV": 290.8}, "error_in_%": {"Ca_pv and Ba_sv at 400 eV": -2.8, "Ca_sv and Ba_sv at 400 eV": -41.5, "Ca_sv_GW and Ba_sv_GW at 900 eV": 5.9}}, {"distance_Å": 1.0, "all_electrons_eV": 189.0, "VASP_eV": {"Ca_pv and Ba_sv at 400 eV": 189.1, "Ca_sv and Ba_sv at 400 eV": 142.5, "Ca_sv_GW and Ba_sv_GW at 900 eV": 197.1}, "error_in_%": {"Ca_pv and Ba_sv at 400 eV": 0.1, "Ca_sv and Ba_sv at 400 eV": -24.6, "Ca_sv_GW and Ba_sv_GW at 900 eV": 4.3}}, {"distance_Å": 1.1, "all_electrons_eV": 129.4, "VASP_eV": {"Ca_pv and Ba_sv at 400 eV": 137.8, "Ca_sv and Ba_sv at 400 eV": 109.9, "Ca_sv_GW and Ba_sv_GW at 900 eV": 134.6}, "error_in_%": {"Ca_pv and Ba_sv at 400 eV": 6.5, "Ca_sv and Ba_sv at 400 eV": -15.1, "Ca_sv_GW and Ba_sv_GW at 900 eV": 4.0}}, {"distance_Å": 1.2, "all_electrons_eV": 89.62, "VASP_eV": {"Ca_pv and Ba_sv at 400 eV": 103.0, "Ca_sv and Ba_sv at 400 eV": 97.59, "Ca_sv_GW and Ba_sv_GW at 900 eV": 93.32}, "error_in_%": {"Ca_pv and Ba_sv at 400 eV": 14.9, "Ca_sv and Ba_sv at 400 eV": 8.9, "Ca_sv_GW and Ba_sv_GW at 900 eV": 4.1}}, {"distance_Å": 1.3, "all_electrons_eV": 63.75, "VASP_eV": {"Ca_pv and Ba_sv at 400 eV": 76.91, "Ca_sv and Ba_sv at 400 eV": 79.9, "Ca_sv_GW and Ba_sv_GW at 900 eV": 65.65}, "error_in_%": {"Ca_pv and Ba_sv at 400 eV": 20.6, "Ca_sv and Ba_sv at 400 eV": 25.3, "Ca_sv_GW and Ba_sv_GW at 900 eV": 3.0}}, {"distance_Å": 1.4, "all_electrons_eV": 45.42, "VASP_eV": {"Ca_pv and Ba_sv at 400 eV": 56.46, "Ca_sv and Ba_sv at 400 eV": 58.23, "Ca_sv_GW and Ba_sv_GW at 900 eV": 46.29}, "error_in_%": {"Ca_pv and Ba_sv at 400 eV": 24.3, "Ca_sv and Ba_sv at 400 eV": 28.2, "Ca_sv_GW and Ba_sv_GW at 900 eV": 1.9}}, {"distance_Å": 1.5, "all_electrons_eV": 32.53, "VASP_eV": {"Ca_pv and Ba_sv at 400 eV": 40.75, "Ca_sv and Ba_sv at 400 eV": 41.23, "Ca_sv_GW and Ba_sv_GW at 900 eV": 32.9}, "error_in_%": {"Ca_pv and Ba_sv at 400 eV": 25.3, "Ca_sv and Ba_sv at 400 eV": 26.7, "Ca_sv_GW and Ba_sv_GW at 900 eV": 1.1}}, {"distance_Å": 1.6, "all_electrons_eV": 23.47, "VASP_eV": {"Ca_pv and Ba_sv at 400 eV": 28.99, "Ca_sv and Ba_sv at 400 eV": 28.92, "Ca_sv_GW and Ba_sv_GW at 900 eV": 23.59}, "error_in_%": {"Ca_pv and Ba_sv at 400 eV": 23.5, "Ca_sv and Ba_sv at 400 eV": 23.2, "Ca_sv_GW and Ba_sv_GW at 900 eV": 0.5}}, {"distance_Å": 1.8, "all_electrons_eV": 12.31, "VASP_eV": {"Ca_pv and Ba_sv at 400 eV": 14.46, "Ca_sv and Ba_sv at 400 eV": 14.3, "Ca_sv_GW and Ba_sv_GW at 900 eV": 12.28}, "error_in_%": {"Ca_pv and Ba_sv at 400 eV": 17.5, "Ca_sv and Ba_sv at 400 eV": 16.1, "Ca_sv_GW and Ba_sv_GW at 900 eV": -0.2}}, {"distance_Å": 2.0, "all_electrons_eV": 6.423, "VASP_eV": {"Ca_pv and Ba_sv at 400 eV": 7.33, "Ca_sv and Ba_sv at 400 eV": 7.245, "Ca_sv_GW and Ba_sv_GW at 900 eV": 6.385}, "error_in_%": {"Ca_pv and Ba_sv at 400 eV": 14.1, "Ca_sv and Ba_sv at 400 eV": 12.8, "Ca_sv_GW and Ba_sv_GW at 900 eV": -0.6}}, {"distance_Å": 2.2, "all_electrons_eV": 3.351, "VASP_eV": {"Ca_pv and Ba_sv at 400 eV": 3.837, "Ca_sv and Ba_sv at 400 eV": 3.737, "Ca_sv_GW and Ba_sv_GW at 900 eV": 3.325}, "error_in_%": {"Ca_pv and Ba_sv at 400 eV": 14.5, "Ca_sv and Ba_sv at 400 eV": 11.5, "Ca_sv_GW and Ba_sv_GW at 900 eV": -0.8}}]}, "notes_on_the_results": {"doubts": ["At 2.4, 2.6, 2.8, 3, 3.25 Å a coupled-cluster amplitude is over 0.25, so one determinant describes the pair poorly, and MP2 and CCSD(T) are less sure there.", "At 0.6 Å the outermost electron's level is bound by under 1 eV, if at all, so the basis may hold it too tightly."]}, "run_times": ["a free atom's levels in PySCF, in r²SCAN and then Hartree–Fock, to choose its frozen core, 2 runs (1 atoms): 3 to 6 s each on 16 vCPUs (AMD EPYC).", "all-electron runs of a free atom in PySCF: a search of its configurations in r²SCAN, and then LDA, PBE0, ωB97M-V, Hartree–Fock, MP2 and CCSD(T), 2 runs (1 atoms): 25 to 74 s each on 16 vCPUs (AMD EPYC, Intel Xeon).", "all-electron runs of the pair at each distance in PySCF: a search of its configurations in r²SCAN, and then LDA, PBE0, ωB97M-V, Hartree–Fock, MP2 and CCSD(T) (2 atoms): 5,354 s on 32 vCPUs (AMD EPYC).", "a search of the pair's configurations, in all-electron Hartree–Fock in PySCF (2 atoms): 3,491 s on 16 vCPUs (AMD EPYC).", "all-electron r²SCAN single points without spin in PySCF, of the pair and its atoms (2 atoms): 118 s on 16 vCPUs (AMD EPYC)."]}